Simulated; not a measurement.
{"formula": "Ta2CoAl3", "space_group": "R-3m", "property": "relaxed structure and formation energy", "method": {"name": "r²SCAN", "program": "dft", "known_error": "On magnetic metals in our tests, it missed measured formation enthalpies by 0.08 eV per atom and volumes by 2% on average. Its competing phases and elements may have used any of our builds. Put on one zero, their energies agreed within 0.13 meV per atom in nine of ten, but about one magnetic run in fifty ended in another state."}, "notes": ["A learned potential took the relaxation's first steps, and DFT finished it. No distortion of lower symmetry was looked for, except any that an order of spins or orbitals brings, so the crystal may be unstable against one.", "The values with spin–orbit coupling rest on a further run, with no atom moved and the spins started along c. All the others leave it out.", "The hull is built from a list of measured and predicted phases of these elements, in the same method. Most of those were relaxed by a learned potential and then loosely by DFT, which in a few left the potential's cell as it was.", "In our tests the cohesive energies of 22 transition metals missed by 0.4 eV per atom on average, and a compound carries its elements' errors in proportion.", "The states at the Fermi level are averaged over about 0.1 eV.", "The formation energy is relative to bcc Ta, ferromagnetic fcc Co (lower in r²SCAN than its usual form) and fcc Al.", "r²SCAN puts the magnetic metals Cr, Fe and Co too low in energy beside many of their compounds, so one that has been made can seem unstable, most of all where that element is among its competing phases. In our tests, the formation energies of CoSb, Co₂P, Zr₂Co, HfCo₂, FeGe, FeSi and Cr₃Si lay about 0.1 to 0.2 eV per atom above measured ones, but those of Pt's alloys with Cr or Fe (CrPt₃, FePt, FePt₃ and Fe₃Pt) lay about as far below.", "r²SCAN can give a metal moments that are too large, or that the real one lacks, and can choose the wrong order."], "values": {"formation_energy_eV_per_atom": -0.432, "energy_above_hull_meV_per_atom": 0, "cohesive_energy_eV_per_atom": 5.67, "band_gap_eV": 0.0, "states_at_fermi_level_per_eV_per_atom": 0.34, "unenhanced_sommerfeld_coefficient_mJ_per_K2_per_mol_of_atoms": 0.79, "density_g_per_cm3": 9.49, "volume_Å3_per_atom": 14.63, "magnetic_order": "antiferromagnetic", "kind_of_order_is_decided_in_this_method": true, "net_moment_μB_per_formula_unit": 0.0, "formation_energy_with_spin_orbit_eV_per_atom": -0.434, "band_gap_with_spin_orbit_eV": 0.0, "states_at_fermi_level_with_spin_orbit_per_eV_per_atom": 0.31, "dimensions_of_bonding": 3, "is_polar": false, "nearest_neighbours_Å": {"Co–Al": 2.46, "Ta–Al": 2.9}, "neighbours": {"Ta": "9 Al (3 at 2.90 and 6 at 2.92 Å), 4 Ta (1 at 2.93 and 3 at 3.10 Å) and 3 Co at 2.96 Å", "Co": "6 Al at 2.46 Å and 6 Ta at 2.96 Å [icosahedron]", "Al": "2 Co at 2.46 Å, 4 Al at 2.53 Å and 6 Ta (2 at 2.90 and 4 at 2.92 Å) [icosahedron]"}, "lowest_mixture_of_other_formulas": [{"formula": "TaAl3", "space_group": "I4/mmm", "share_of_atoms": 0.467, "formation_energy_eV_per_atom": -0.369, "structure_is_from": "the Materials Project"}, {"formula": "Co2TaAl", "space_group": "Fm-3m", "share_of_atoms": 0.333, "formation_energy_eV_per_atom": -0.5, "structure_is_from": "the Materials Project"}, {"formula": "Ta2Al", "space_group": "P4_2/mnm", "share_of_atoms": 0.2, "formation_energy_eV_per_atom": -0.302, "structure_is_from": "the Materials Project"}], "energy_above_that_mixture_meV_per_atom": -33}, "structure": {"cell": {"a": 5.052, "c": 11.915}, "sites": [["Ta", "6c", 0, 0, 0.377], ["Co", "3a", 0, 0, 0], ["Al", "9d", 0.5, 0, 0.5]], "relaxed_in": "r²SCAN", "before_relaxation": {"source": "a calculated one, made by putting other elements into a structure from the Materials Project or the Crystallography Open Database and relaxing it with the learned potential PET-OMat", "space_group": "R-3m", "cell": {"a": 5.108, "c": 11.749}, "sites": [["Ta", "6c", 0, 0, 0.3771], ["Co", "3a", 0, 0, 0], ["Al", "9d", 0.5, 0, 0.5]]}}, "notes_on_the_results": {"notes": ["Another structure of this formula, one from OQMD in space group P6_3/mmc, lies 5 meV per atom below the crystal, which counts as a tie, and has nearly the same volume."]}, "run_times": {"relaxation_and_ground_state": ["The learned potential PET-OMat, first guess at the structure, which DFT may not use (6 atoms): 6 s on 4 vCPUs (Intel Xeon).", "r²SCAN single point, 11 runs: from 5 s (6 atoms, 7×7×7 k-mesh, light settings) to 30 s (12 atoms, 216 k-points, spin-polarised, light settings) on 4 vCPUs, summing to 2.5 min.", "r²SCAN relaxation, 2 runs (spin-polarised): 26 s (6 atoms, 8×8×8 k-mesh, 6 steps) and 44 s (12 atoms, 256 k-points, 5 steps) on 4 vCPUs.", "r²SCAN single point with band energies (12 atoms, 500 k-points, bands at 150 k-points, spin-polarised): 41 s on 4 vCPUs (Intel Xeon Platinum 8488C).", "r²SCAN single point with density of states (12 atoms, 108 k-points, 864-point k-mesh for the density of states, spin-polarised): 15 s on 4 vCPUs (Intel Xeon 6975P-C).", "r²SCAN+SOC single point with density of states (12 atoms, 108 k-points, 864-point k-mesh for the density of states): 2.1 min on 4 vCPUs (Intel Xeon Platinum 8259CL).", "Together these used 27 vCPU-minutes."]}}